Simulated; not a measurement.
{"formula": "Ga2GeV12S24", "space_group": "Imm2", "property": "magnetic ground state among collinear orders", "method": {"name": "r²SCAN", "program": "dft", "known_error": "On insulators without a U in our tests, it told rightly whether a magnet has a net moment or is an antiferromagnet in 124 of 135, missed measured ordered moments by 0.4 μB on average, and gave an order to 9 of 22 that really have none. Its competing phases and elements may have used any of our builds. Put on one zero, their energies agreed within 0.13 meV per atom in nine of ten, but about one magnetic run in fifty ended in another state."}, "notes": ["The moments are spins alone, and a site's is that within a sphere whose radius is about 0.4 of its atom's shortest bond.", "A label such as V1 counts that element's sites, in the structure's order."], "caution": "Some of these results are doubtful; see the notes after them.", "values": {"magnetic_order": "ferrimagnetic", "kind_of_order_is_decided_in_this_method": false, "net_moment_μB_per_formula_unit": 10.0, "magnetisation_T": 0.17, "site_moments_μB": {"V1": -1.36, "V2": 1.38, "V3": 1.19, "V4": 0.94, "V5": 1.23, "S1": -0.04, "S3": 0.04, "S4": -0.04, "S5": -0.04, "S6": -0.09, "S7": -0.1, "S9": -0.04, "S10": -0.09}, "list_of_orders": [{"order": "the ground state's order (spins opposed in none of the V4–V5 pairs at 2.87 Å, all of the V1–V2 pairs at 2.88 Å, none of the V3–V5 pairs at 3.95 Å and none of the V2–V3 pairs at 3.95 Å)", "energy_meV_per_magnetic_atom": -0.4}, {"order": "parallel spins", "energy_meV_per_magnetic_atom": 0}, {"order": "spins opposed in none of the V4–V5 pairs at 2.87 Å, all of the V1–V2 pairs at 2.88 Å, none of the V3–V5 pairs at 3.95 Å and all of the V2–V3 pairs at 3.95 Å", "energy_meV_per_magnetic_atom": 1.1}, {"order": "spins opposed in all of the V4–V5 pairs at 2.87 Å, none of the V1–V2 pairs at 2.88 Å, half of the V3–V5 pairs at 3.95 Å and half of the V2–V3 pairs at 3.95 Å", "energy_meV_per_magnetic_atom": 24}]}, "structure": {"cell": {"a": 6.88, "b": 20.606, "c": 9.751}, "sites": [["Ga", "4d", 0, 0.3342, -0.0002], ["Ge", "2a", 0, 0, 0.0006], ["V", "4c", 0.2149, 0, 0.6123], ["V", "4d", 0, 0.0716, 0.3893], ["V", "4d", 0, 0.262, 0.3933], ["V", "4d", 0, 0.4014, 0.3974], ["V", "8e", 0.2105, 0.3322, 0.6057], ["S", "4c", 0.253, 0, 0.3739], ["S", "4c", 0.2718, 0, 0.8709], ["S", "4d", 0, 0.0843, 0.6279], ["S", "4d", 0, 0.0901, 0.1314], ["S", "4d", 0, 0.2428, 0.1346], ["S", "4d", 0, 0.2463, 0.6266], ["S", "4d", 0, 0.4182, 0.6294], ["S", "4d", 0, 0.4228, 0.1412], ["S", "8e", 0.2304, 0.1675, 0.3621], ["S", "8e", 0.2434, 0.1671, 0.8711]], "relaxed_in": "r²SCAN", "starting_structure": "a calculated one from the Materials Project"}, "ground_state": {"method": "r²SCAN", "program": "dft", "energy_above_hull_meV_per_atom": 2}, "notes_on_the_results": {"notes": ["By their coarse meshes of k-points, the list's energies can be several meV off.", "The magnetic order is undecided, since the lowest states are too close to rank with confidence. One of them has a net moment of 12.0 μB per formula unit, and the values are for another. Spins are parallel out to 2.96 Å, and opposed in all of the V1–V2 pairs at 3.02 Å and in none of the V2–V3 pairs at 3.92 Å.", "This is the lowest state found from 78 collinear starts. The list's distances and energies, per V, are from rougher runs with fewer k-points, on the structure relaxed from parallel spins. With the two compared states relaxed and with the full k-points, this state lies 11.1 meV per V below parallel spins. The list leaves out further states, from +4.3 up.", "This order ends lower than in the list, after a relaxation that shifts atoms by up to 0.07 Å.", "Calculated moments can open a gap as narrow as this crystal's in one that is really a metal, as r²SCAN's do in TaSe₂, though a real gap may also be wider."]}}